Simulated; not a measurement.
{"material": "amorphous Mg₀.₆Zr₀.₄O₁.₄ on monolayer MoS₂", "family": "amorphous insulators on monolayer channels", "design": {"channel": "MoS2", "host": "Mg", "guest": "Zr", "share": 0.4, "nitrogen": 0}, "what": "one periodic stack of amorphous Mg₀.₆Zr₀.₄O₁.₄ and monolayer MoS₂, with two interfaces", "formula": "Mg31Mo12Zr21H8O77S24", "method": "A stack is periodic, with one perfect trigonal prismatic sheet of 12 formula units between the two faces of a film of the insulator. The film was melted and quenched alone by the learned potential PET-MAD, with every mass set to 25 u, and four hydrogens on each face, which extra anions balance (two H₂O in an oxide). Restraints kept it within 21 Å, the anions apart, and each hydrogen on an anion near its face. That potential, with D3's dispersion, laid the sheet on the film and set the stack's height. Then r²SCAN+rVV10 relaxed its atoms for up to about eight steps at Γ, and r²SCAN at one other k-point lined up the sheet and the film's middle by the potentials at their atoms. The insulator's edges are medians over 6 cells of the glass alone, which PET-MAD quenched and r²SCAN relaxed. They are from PBE0 with 1/ε∞ of exact exchange, in one snapshot of PET-MAD's zero-point and 300 K vibrations. The sheet is cut from the 2H crystal, as r²SCAN+rVV10 relaxes that. Its edges are the free sheet's in HSE06, each moved as spin–orbit coupling moves r²SCAN's. The code is our DFT code, but for the crystal, the spin–orbit shifts and the glass's ε∞, which are VASP's.", "check_against_measurements": {"summary": "This method failed its check, against 20 barriers for holes by photoemission on MoS₂ and WS₂ of one or more layers. A change of insulator was 1.31 eV off (root mean square), where 0.5 was allowed and predicting no change gives 1.28. The values were 1.0 eV off, and the worst, one each of TiO₂ and ZnO, 2.5 eV. Three changes of channel on silica were 0.95 eV off, against 0.57. Six conduction edges by internal photoemission were from 0.4 eV too low to 1.4 eV too high. These figures are from before hydrogen was tethered to the anions in the melt. The channel's gap, which the barrier for electrons subtracts, is unchecked, as are the density, the permittivity and the bonds.", "properties": {}}, "caveats": ["The barriers rest on the dipoles of the film's faces, which the potential and the assumed amount of hydrogen set, and the standard errors leave that out. The potential feels no long-range field, and nothing keeps a film unpolarised. So a stack's barriers are for the film's middle, between faces whose own can differ by 2 eV. An insulator that is grown on a sheet may meet it quite differently, and its screening of the sheet's gap isn't included.", "A stack has a gap if r²SCAN gives it over 0.3 eV at its one k-point. The others are averaged in, and the mean is unsound if they are the majority.", "By our own rule, a cell is partly crystallised if its cations' strongest Bragg peak is over half a perfect crystal's. Glassy ones have 0.15 to 0.4 of it, and some lie between.", "The hybrid's gaps of these glasses can miss those of real films by about 2 eV either way. Silica's is 9.9 eV against a measured 8.9 (Afanas'ev and Stesmans, 2000).", "The quick quench leaves defects in some films, such as molecules of water, or silicon with under four anions."], "this_stack": {"electron_barrier_ev": 3.194, "hole_barrier_ev": 0.735, "r2scan_gap_at_one_k_point_ev": 1.126}, "mean_of_all_stacks": {"electron_barrier_ev": 2.899, "hole_barrier_ev": 1.03, "percent_with_a_gap": 100.0}, "partly_crystallised": false, "strongest_bragg_peak_of_the_cations": 0.308, "closest_pair_across_without_hydrogen": {"atoms": "S–O", "angstrom": 3.26}, "hydrogens_on_no_anion": 0, "quench_ps": 14.7, "structure_from_learned_potential": {"lattice_angstrom": [[11.0, 0.0, 0.0], [-5.5, 9.526, 0.0], [0.0, 0.0, 26.068]], "sites_fractional": [["Mo", 0.175, 0.6771, 0.0604], ["S", 0.8417, 0.3423, 0.0004], ["S", 0.8414, 0.3451, 0.1198], ["Mo", 0.3416, 0.0103, 0.0607], ["S", 0.0101, 0.6782, 0.9999], ["S", 0.0078, 0.677, 0.1194], ["Mo", 0.1747, 0.1769, 0.0606], ["S", 0.8428, 0.8455, 0.0001], ["S", 0.8415, 0.8435, 0.1195], ["Mo", 0.3414, 0.5107, 0.0604], ["S", 0.0085, 0.1774, 0.001], ["S", 0.0083, 0.1772, 0.12], ["Mo", 0.5083, 0.8435, 0.0605], ["S", 0.1745, 0.5104, 0.001], ["S", 0.1748, 0.5109, 0.1202], ["Mo", 0.5079, 0.3436, 0.0599], ["S", 0.1759, 0.0112, 0.0008], ["S", 0.1744, 0.0101, 0.12], ["Mo", 0.6752, 0.679, 0.0591], ["S", 0.3398, 0.3436, 0.001], ["S", 0.342, 0.3444, 0.1199], ["Mo", 0.8417, 0.0105, 0.0604], ["S", 0.5072, 0.6775, 0.0003], ["S", 0.5092, 0.677, 0.1197], ["Mo", 0.6752, 0.1773, 0.0606], ["S", 0.3419, 0.8441, 0.001], ["S", 0.3415, 0.8436, 0.1202], ["Mo", 0.8436, 0.5107, 0.059], ["S", 0.5082, 0.1758, 0.0009], ["S", 0.5087, 0.178, 0.1202], ["Mo", 0.0084, 0.8438, 0.0599], ["S", 0.6752, 0.5108, 0.9998], ["S", 0.6783, 0.5138, 0.117], ["Mo", 0.008, 0.3437, 0.0606], ["S", 0.6748, 0.0105, 0.0009], ["S", 0.675, 0.0106, 0.1202], ["Mg", 0.2699, 0.5233, 0.6834], ["Mg", 0.1215, 0.9617, 0.6521], ["O", 0.5505, 0.3878, 0.722], ["O", 0.7645, 0.0219, 0.3461], ["O", 0.322, 0.4478, 0.2621], ["O", 0.7621, 0.6066, 0.3493], ["Zr", 0.2621, 0.6366, 0.5704], ["O", 0.5823, 0.5087, 0.814], ["Mg", 0.4726, 0.2631, 0.7857], ["Mg", 0.2255, 0.0201, 0.3302], ["Zr", 0.8776, 0.021, 0.5897], ["O", 0.9202, 0.903, 0.3315], ["O", 0.5175, 0.5786, 0.4629], ["Mg", 0.9112, 0.3222, 0.4098], ["O", 0.9615, 0.5878, 0.6654], ["O", 0.3372, 0.1296, 0.7265], ["O", 0.7829, 0.9325, 0.659], ["Zr", 0.7405, 0.4582, 0.683], ["O", 0.2309, 0.4427, 0.5372], ["O", 0.3501, 0.2726, 0.5712], ["O", 0.2055, 0.9039, 0.788], ["O", 0.2645, 0.3013, 0.4539], ["O", 0.7981, 0.404, 0.7944], ["O", 0.0054, 0.9066, 0.7184], ["O", 0.2832, 0.2346, 0.8184], ["O", 0.5739, 0.0796, 0.5715], ["O", 0.7193, 0.5866, 0.6333], ["O", 0.1871, 0.1948, 0.3361], ["O", 0.3507, 0.0647, 0.2707], ["Mg", 0.3604, 0.9, 0.6382], ["Zr", 0.3912, 0.6543, 0.4293], ["O", 0.9243, 0.5021, 0.383], ["O", 0.0898, 0.1856, 0.7488], ["O", 0.2093, 0.8413, 0.6882], ["Mg", 0.3786, 0.6271, 0.3104], ["Zr", 0.9433, 0.7768, 0.3846], ["Zr", 0.7575, 0.2114, 0.7671], ["Mg", 0.7317, 0.8501, 0.312], ["O", 0.1197, 0.5913, 0.7541], ["Zr", 0.1829, 0.2958, 0.5942], ["Zr", 0.1752, 0.3297, 0.8001], ["Zr", 0.0107, 0.5009, 0.8174], ["O", 0.0665, 0.1222, 0.6419], ["Zr", 0.9864, 0.0982, 0.3674], ["O", 0.5586, 0.1395, 0.783], ["O", 0.1707, 0.553, 0.304], ["Mg", 0.5134, 0.5336, 0.7475], ["O", 0.9573, 0.2922, 0.8059], ["O", 0.7036, 0.2816, 0.2944], ["O", 0.4749, 0.3345, 0.89], ["O", 0.8404, 0.1868, 0.5991], ["O", 0.5435, 0.553, 0.5588], ["O", 0.0877, 0.7513, 0.4344], ["Mg", 0.9392, 0.0537, 0.7078], ["Mg", 0.8092, 0.7656, 0.6776], ["Zr", 0.7596, 0.2557, 0.5307], ["O", 0.5696, 0.699, 0.2872], ["Mg", 0.3068, 0.6496, 0.7889], ["O", 0.5817, 0.2813, 0.5165], ["O", 0.9548, 0.8396, 0.6104], ["Zr", 0.5253, 0.9195, 0.5151], ["Zr", 0.7108, 0.3968, 0.3556], ["O", 0.4152, 0.5267, 0.3732], ["O", 0.5805, 0.2952, 0.6343], ["O", 0.712, 0.0924, 0.4881], ["Mg", 0.3962, 0.4217, 0.5095], ["O", 0.7002, 0.2252, 0.4011], ["Mg", 0.1246, 0.356, 0.2904], ["O", 0.8024, 0.6155, 0.5295], ["Mg", 0.5315, 0.1966, 0.4396], ["Mg", 0.167, 0.0611, 0.7669], ["Zr", 0.9309, 0.6516, 0.5884], ["O", 0.08, 0.6313, 0.5503], ["O", 0.3404, 0.8543, 0.5672], ["O", 0.3918, 0.701, 0.5105], ["Zr", 0.6857, 0.7039, 0.5058], ["Zr", 0.3828, 0.0988, 0.5477], ["O", 0.8144, 0.4202, 0.5912], ["Zr", 0.5994, 0.8764, 0.7105], ["Zr", 0.0458, 0.733, 0.7339], ["O", 0.192, 0.5141, 0.8425], ["O", 0.9754, 0.1748, 0.4374], ["O", 0.3545, 0.4104, 0.6549], ["O", 0.7841, 0.7434, 0.4375], ["O", 0.7646, 0.0319, 0.7483], ["O", 0.3887, 0.6878, 0.6368], ["O", 0.5706, 0.3844, 0.4148], ["O", 0.5284, 0.9985, 0.6805], ["Zr", 0.3628, 0.3063, 0.3823], ["O", 0.0613, 0.9841, 0.4149], ["O", 0.314, 0.0572, 0.6239], ["O", 0.2105, 0.0294, 0.5094], ["O", 0.3514, 0.1134, 0.3941], ["O", 0.8167, 0.6321, 0.7326], ["Mg", 0.0328, 0.5834, 0.4737], ["Mg", 0.5251, 0.6008, 0.6293], ["O", 0.1722, 0.5409, 0.4348], ["Zr", 0.3991, 0.2507, 0.6637], ["Mg", 0.2313, 0.9516, 0.4437], ["O", 0.4457, 0.8215, 0.7616], ["O", 0.7129, 0.8759, 0.5473], ["O", 0.9852, 0.2815, 0.3467], ["Mg", 0.3911, 0.9757, 0.7456], ["O", 0.4272, 0.0097, 0.4784], ["O", 0.5069, 0.3567, 0.3208], ["O", 0.5975, 0.6904, 0.7009], ["Mg", 0.7789, 0.5699, 0.8037], ["Mg", 0.1118, 0.3556, 0.4744], ["O", 0.3544, 0.744, 0.3687], ["O", 0.1155, 0.8086, 0.3366], ["O", 0.7922, 0.2921, 0.6932], ["Mg", 0.6358, 0.4371, 0.5696], ["Mg", 0.6181, 0.5836, 0.399], ["O", 0.5643, 0.8509, 0.4435], ["Mg", 0.5284, 0.5089, 0.273], ["Mg", 0.9403, 0.3861, 0.6359], ["Mg", 0.6573, 0.1566, 0.6378], ["O", 0.0389, 0.1525, 0.5424], ["Mg", 0.6864, 0.0357, 0.4127], ["Mg", 0.1007, 0.1053, 0.4758], ["O", 0.9581, 0.2107, 0.2515], ["O", 0.9296, 0.378, 0.4868], ["O", 0.1328, 0.442, 0.6286], ["Mg", 0.5235, 0.2437, 0.2648], ["Mg", 0.8161, 0.1932, 0.302], ["O", 0.3178, 0.4937, 0.7551], ["O", 0.5581, 0.4, 0.2212], ["O", 0.9801, 0.669, 0.8187], ["Zr", 0.1377, 0.6456, 0.3612], ["H", 0.9537, 0.1903, 0.2156], ["H", 0.3169, 0.4619, 0.2259], ["H", 0.619, 0.4318, 0.1921], ["H", 0.3225, 0.9881, 0.2473], ["H", 0.1714, 0.8576, 0.8205], ["H", 0.5426, 0.4762, 0.8482], ["H", 0.3806, 0.2835, 0.8746], ["H", 0.4624, 0.3314, 0.9267]]}, "structure_after_r2scan": {"lattice_angstrom": [[11.0, 0.0, 0.0], [-5.5, 9.526, 0.0], [0.0, 0.0, 26.068]], "sites_fractional": [["Mo", 0.1976, 0.6928, 0.0486], ["S", 0.8646, 0.3594, 0.9883], ["S", 0.8645, 0.36, 0.1083], ["Mo", 0.364, 0.0262, 0.0487], ["S", 0.0315, 0.6932, 0.9883], ["S", 0.0306, 0.6927, 0.1083], ["Mo", 0.1978, 0.193, 0.0487], ["S", 0.8642, 0.8598, 0.9885], ["S", 0.8643, 0.8595, 0.1084], ["Mo", 0.3643, 0.5261, 0.0487], ["S", 0.0312, 0.1929, 0.9887], ["S", 0.031, 0.1932, 0.1085], ["Mo", 0.5309, 0.8596, 0.0487], ["S", 0.1979, 0.5264, 0.9886], ["S", 0.1976, 0.5261, 0.1086], ["Mo", 0.5308, 0.3599, 0.0488], ["S", 0.1978, 0.0265, 0.9887], ["S", 0.1971, 0.0259, 0.1086], ["Mo", 0.6975, 0.6933, 0.0484], ["S", 0.3641, 0.3596, 0.9888], ["S", 0.3644, 0.3597, 0.1089], ["Mo", 0.8643, 0.0263, 0.0486], ["S", 0.5306, 0.6931, 0.9887], ["S", 0.531, 0.6927, 0.1087], ["Mo", 0.6978, 0.1932, 0.0485], ["S", 0.3643, 0.8597, 0.9888], ["S", 0.364, 0.8594, 0.1087], ["Mo", 0.8646, 0.5264, 0.048], ["S", 0.5306, 0.193, 0.989], ["S", 0.5311, 0.1933, 0.1087], ["Mo", 0.0308, 0.8595, 0.0484], ["S", 0.6972, 0.5263, 0.9884], ["S", 0.6986, 0.527, 0.1079], ["Mo", 0.0311, 0.3597, 0.0485], ["S", 0.6975, 0.0261, 0.9888], ["S", 0.6979, 0.0267, 0.1086], ["Mg", 0.2652, 0.5171, 0.6872], ["Mg", 0.1131, 0.9575, 0.6555], ["O", 0.543, 0.3845, 0.7337], ["O", 0.7606, 0.0151, 0.3481], ["O", 0.3131, 0.4396, 0.2629], ["O", 0.7529, 0.6017, 0.3516], ["Zr", 0.257, 0.6325, 0.5742], ["O", 0.6037, 0.5847, 0.8206], ["Mg", 0.4627, 0.2421, 0.7926], ["Mg", 0.2259, 0.0154, 0.3328], ["Zr", 0.8684, 0.0204, 0.5925], ["O", 0.9143, 0.8956, 0.334], ["O", 0.5089, 0.5702, 0.4662], ["Mg", 0.9103, 0.322, 0.4108], ["O", 0.9521, 0.5784, 0.6708], ["O", 0.33, 0.1219, 0.7336], ["O", 0.7756, 0.9296, 0.662], ["Zr", 0.7334, 0.4539, 0.6914], ["O", 0.2246, 0.4373, 0.5406], ["O", 0.3447, 0.2687, 0.5737], ["O", 0.196, 0.8977, 0.7932], ["O", 0.2559, 0.2943, 0.4558], ["O", 0.7871, 0.403, 0.7965], ["O", 0.0003, 0.9054, 0.7225], ["O", 0.2649, 0.2273, 0.8246], ["O", 0.5646, 0.0773, 0.5751], ["O", 0.7091, 0.5758, 0.639], ["O", 0.183, 0.1833, 0.3387], ["O", 0.3495, 0.0585, 0.2721], ["Mg", 0.3537, 0.8981, 0.642], ["Zr", 0.3855, 0.6485, 0.4325], ["O", 0.919, 0.4972, 0.3814], ["O", 0.0829, 0.1852, 0.751], ["O", 0.2035, 0.8369, 0.6928], ["Mg", 0.3744, 0.6235, 0.3135], ["Zr", 0.9364, 0.7702, 0.3877], ["Zr", 0.7509, 0.2059, 0.7711], ["Mg", 0.7239, 0.8393, 0.3152], ["O", 0.1087, 0.5861, 0.7599], ["Zr", 0.1777, 0.291, 0.5977], ["Zr", 0.1615, 0.325, 0.804], ["Zr", 0.999, 0.4978, 0.8233], ["O", 0.0583, 0.1159, 0.6441], ["Zr", 0.9827, 0.0914, 0.3693], ["O", 0.5518, 0.1254, 0.7883], ["O", 0.1675, 0.5544, 0.3046], ["Mg", 0.5094, 0.5375, 0.7539], ["O", 0.946, 0.2879, 0.8108], ["O", 0.6994, 0.2809, 0.2947], ["O", 0.4885, 0.3203, 0.871], ["O", 0.8324, 0.1838, 0.6024], ["O", 0.536, 0.5497, 0.5624], ["O", 0.0813, 0.743, 0.4365], ["Mg", 0.9325, 0.0506, 0.7104], ["Mg", 0.8021, 0.7617, 0.6804], ["Zr", 0.7521, 0.2538, 0.5339], ["O", 0.5621, 0.6937, 0.2857], ["Mg", 0.2977, 0.644, 0.7938], ["O", 0.5741, 0.2774, 0.5197], ["O", 0.9464, 0.828, 0.6164], ["Zr", 0.5176, 0.9156, 0.5183], ["Zr", 0.7056, 0.3919, 0.3573], ["O", 0.4116, 0.5217, 0.3752], ["O", 0.5736, 0.2916, 0.6427], ["O", 0.7038, 0.0885, 0.492], ["Mg", 0.3883, 0.414, 0.5127], ["O", 0.6984, 0.2207, 0.4017], ["Mg", 0.1137, 0.3581, 0.29], ["O", 0.7938, 0.6121, 0.5342], ["Mg", 0.5269, 0.188, 0.4412], ["Mg", 0.155, 0.0546, 0.7713], ["Zr", 0.9197, 0.6418, 0.5927], ["O", 0.0724, 0.623, 0.5554], ["O", 0.3337, 0.8492, 0.5713], ["O", 0.3814, 0.6966, 0.5126], ["Zr", 0.6763, 0.6992, 0.5093], ["Zr", 0.3758, 0.0952, 0.5512], ["O", 0.804, 0.4125, 0.5944], ["Zr", 0.5931, 0.8721, 0.7143], ["Zr", 0.0389, 0.7282, 0.7376], ["O", 0.1801, 0.5085, 0.8477], ["O", 0.9618, 0.1655, 0.4388], ["O", 0.349, 0.4031, 0.6594], ["O", 0.7786, 0.7344, 0.4415], ["O", 0.7589, 0.0277, 0.7523], ["O", 0.382, 0.6804, 0.6401], ["O", 0.5644, 0.3763, 0.4163], ["O", 0.5216, 0.9934, 0.6841], ["Zr", 0.3564, 0.3003, 0.3849], ["O", 0.0536, 0.9764, 0.418], ["O", 0.3083, 0.0562, 0.629], ["O", 0.2023, 0.0223, 0.5129], ["O", 0.3463, 0.1073, 0.397], ["O", 0.8131, 0.6338, 0.737], ["Mg", 0.0316, 0.5802, 0.4786], ["Mg", 0.5189, 0.5954, 0.6332], ["O", 0.1645, 0.5328, 0.4368], ["Zr", 0.3924, 0.2451, 0.6714], ["Mg", 0.2243, 0.9455, 0.4469], ["O", 0.4366, 0.8132, 0.7648], ["O", 0.7056, 0.8718, 0.5509], ["O", 0.9824, 0.275, 0.3474], ["Mg", 0.3816, 0.9647, 0.7495], ["O", 0.4199, 0.0044, 0.4816], ["O", 0.4991, 0.3499, 0.3219], ["O", 0.5902, 0.6865, 0.7038], ["Mg", 0.7717, 0.5746, 0.8084], ["Mg", 0.1006, 0.3465, 0.4789], ["O", 0.3498, 0.7385, 0.372], ["O", 0.1127, 0.8056, 0.3397], ["O", 0.7847, 0.287, 0.6978], ["Mg", 0.6258, 0.4311, 0.5747], ["Mg", 0.6127, 0.5759, 0.4035], ["O", 0.5633, 0.8441, 0.4476], ["Mg", 0.5199, 0.5014, 0.275], ["Mg", 0.9333, 0.383, 0.6399], ["Mg", 0.65, 0.1536, 0.6415], ["O", 0.0321, 0.1502, 0.5448], ["Mg", 0.6942, 0.0328, 0.4179], ["Mg", 0.093, 0.0982, 0.4788], ["O", 0.9458, 0.2208, 0.2495], ["O", 0.9214, 0.3735, 0.489], ["O", 0.1258, 0.4343, 0.6329], ["Mg", 0.5183, 0.2413, 0.2662], ["Mg", 0.8079, 0.1877, 0.3053], ["O", 0.3089, 0.4886, 0.7598], ["O", 0.556, 0.399, 0.219], ["O", 0.9714, 0.6654, 0.8249], ["Zr", 0.1335, 0.6423, 0.3638], ["H", 0.9354, 0.2061, 0.2132], ["H", 0.3114, 0.4647, 0.2276], ["H", 0.6424, 0.4426, 0.2002], ["H", 0.3338, 0.9737, 0.2558], ["H", 0.1572, 0.8492, 0.8252], ["H", 0.554, 0.5398, 0.8516], ["H", 0.3846, 0.2828, 0.8646], ["H", 0.4967, 0.2897, 0.9051]]}, "definitions": "The barrier for holes is the channel's valence edge less the insulator's, and that for electrons is the insulator's conduction edge less the channel's. By our own rule, the glass's valence edge passes over one filled level for every 20 anions, which in oxides usually puts it 0.2 to 0.7 eV under the highest, and with nitrogen can put it further. Its conduction edge passes over up to as many empty levels that are spread over fewer than ten atoms.", "run_times": ["r²SCAN and HSE06 on the channel in our DFT code, 2 runs (3 to 12 atoms): 8 to 30 s each on 16 vCPUs (AMD EPYC, Intel Xeon).", "melt, quench and vibrations of the glass with PET-MAD, 6 runs (113 atoms): 1,947 to 2,046 s each on 4 vCPUs (AMD EPYC).", "r²SCAN relaxation of the glass in our DFT code, 6 runs (113 atoms): 136 to 338 s each on 16 vCPUs (AMD EPYC, Intel Xeon).", "levels of the glass in our DFT code, once with HSE06 and twice with dielectric-dependent PBE0, 6 runs (113 atoms): 216 to 600 s each on 16 vCPUs (AMD EPYC, Intel Xeon).", "melt and quench of the film with PET-MAD, 16 runs (137 atoms): 1,889 to 3,010 s each on 4 vCPUs (AMD EPYC).", "relaxation of the sheet on the film with PET-MAD and D3, 16 runs (173 atoms): 485 to 681 s each on 4 vCPUs (AMD EPYC).", "r²SCAN+rVV10 relaxation of the stack in our DFT code, 16 runs (173 atoms): 61 to 144 s each on 16 vCPUs (AMD EPYC, Intel Xeon)."]}